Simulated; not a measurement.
{"formula": "LiTlY2Cl8", "space_group": "P2/m", "property": "effective masses", "method": {"name": "r²SCAN+rVV10 without spin–orbit coupling or phonons, as the bare bands' conductivity masses, averaged over each edge's carriers at 300 K", "program": "The DFT code and BoltzTraP2 26.3.1", "known_error": "In our tests against HSE06 with spin–orbit coupling, r²SCAN's mean masses were 8% off for the electrons of 12 semiconductors and 13% off for the holes of nine, which were mostly too light."}, "notes": ["A carrier's mass is the harmonic mean over directions.", "The distance to the next band is the least at one k-point, among the states within 0.1 eV of the edge.", "Values are capped at 50 mₑ. A heavier mass is only rough, and the interpolation's noise can make it far too light.", "Coordinates of k are in the reciprocal axes of the conventional cell.", "The remaining notes are on the crystal's structure and ground state.", "The gap of a halide in r²SCAN+rVV10 is typically 25 to 35% too narrow, by our tests."], "structure": {"cell": {"a": 6.294, "b": 8.224, "c": 6.511, "beta": 94.92}, "sites": [["Li", "1a", 0, 0, 0], ["Tl", "1b", 0, 0.5, 0], ["Y", "2l", 0.5, 0.2405, 0.5], ["Cl", "2m", 0.2668, 0, 0.6467], ["Cl", "2n", 0.276, 0.5, 0.619], ["Cl", "4o", 0.2566, 0.211, 0.1615]], "relaxed_in": "r²SCAN+rVV10", "starting_structure": "a calculated one from the Alexandria database"}, "values": {"electron_mass_mₑ": 2.2, "electron_masses_by_direction_mₑ": {"along b": 0.8, "at 14° from [10−1]": 9.8, "at 12° from [101]": "over 50"}, "electron_density_of_states_mass_mₑ": 5.3, "effective_density_of_conduction_states_at_300_K_per_cm3": 3e+20, "conduction_bottom_at": "zone-boundary point k = (0, 0, 0.5)", "distance_to_the_next_conduction_band_eV": 0.52, "hole_mass_mₑ": 1.4, "hole_masses_by_direction_mₑ": {"along b": 0.68, "at 8° from [10−1]": 1.9, "at 10° from [101]": 5.0}, "hole_density_of_states_mass_mₑ": 2.5, "effective_density_of_valence_states_at_300_K_per_cm3": 1e+20, "valence_top_at": "near k = (0.29, 0.5, −0.15)", "distance_to_the_next_valence_band_eV": 1.22}, "ground_state": {"method": "r²SCAN+rVV10", "program": "dft", "energy_above_hull_meV_per_atom": 84, "magnetic_order": "none"}, "notes_on_the_results": {"notes": ["Electrons, whose edge lies at the zone-boundary point k = (0, 0, 0.5): 0.80 mₑ along b, 9.78 at 14° from [10−1] and 62 at 12° from [101], with a harmonic mean of 2.18. Their density-of-states mass, with all bands and valleys, is 5.28 mₑ. At the edge's own wavevector, the next band lies 0.56 eV higher. Among the states within 0.1 eV of the edge, that vertical distance falls to about 0.52 eV."]}, "run_times": {"this_property": ["r²SCAN+rVV10 single point with band energies, 5 runs (12 atoms, 36 k-points): from 5 s (bands at 55 k-points) to 20 s (bands at 320 k-points) on 16 vCPUs (Intel Xeon), summing to 72 s.", "r²SCAN+rVV10 single point with band energies (12 atoms, 36 k-points, bands at 1 k-point): 9 s on 4 vCPUs (Intel Xeon).", "BoltzTraP2, band interpolation and Boltzmann transport (12 atoms, 2 bands, 549 irreducible k-points): 4 s on 4 vCPUs (AMD EPYC).", "Together these used 20 vCPU-minutes."]}}